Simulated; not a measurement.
{"formula": "Y5Pd2Ag", "space_group": "I4/mcm", "property": "electric field gradients and quadrupole couplings", "method": {"name": "r²SCAN", "program": "our DFT code", "known_error": "These runs use our DFT code's usual PAW data, as the ground state did."}, "notes": ["The gradients are for atoms at rest. Vzz is the tensor's principal value of largest size. A coupling is the size of eQVzz/h, for the isotope's tabulated quadrupole moment Q (Stone, IAEA, INDC(NDS)-0833, 2021). A site's number counts its element's sites in the structure's order.", "The gradients are those of the magnetic state, whose order, uneven filling of the orbitals or slight distortion can give a site a gradient or an asymmetry that the structure's symmetry forbids. Where it makes a site's atoms differ, the largest is given. An NQR line leaves out the hyperfine field of that order, which would split it."], "caution": "Some of these results are doubtful; see the notes after them.", "structure": {"cell": {"a": 7.814, "c": 13.311}, "sites": [["Y", "4c", 0, 0, 0], ["Y", "16l", 0.1607, 0.6607, 0.1417], ["Pd", "8h", 0.3665, 0.8665, 0], ["Ag", "4a", 0, 0, 0.25]], "relaxed_in": "r²SCAN", "starting_structure": "a calculated one from the Alexandria database"}, "values": {"sites": {"Y1": {"Vzz_1e21_V_per_m2": 4.19, "asymmetry": 0.0}, "Y2": {"Vzz_1e21_V_per_m2": 2.66, "asymmetry": 0.05}, "Pd": {"Vzz_1e21_V_per_m2": -5.18, "asymmetry": 0.2, "Vzz_axis": "at right angles to c (towards a neighbouring Pd)", "isotope": "105Pd", "quadrupole_coupling_size_MHz": 82.7, "highest_NQR_line_MHz": 24.6}, "Ag": {"Vzz_1e21_V_per_m2": 1.53, "asymmetry": 0.0}}}, "ground_state": {"method": "r²SCAN", "program": "our DFT code", "energy_above_hull_meV_per_atom": 20, "magnetic_order": "ferromagnetic"}, "notes_on_the_results": {"notes": ["By Löwdin's projections in our DFT code, Pd's d orbitals hold 9.29 electrons, and dxy + dx²−y² − (dxz + dyz)/2 − dz² is +0.01, with z along the axis of Vzz. These counts move charge from anions to cations, so they compare only between sites with like neighbours, and to about 0.03 electron. A positive imbalance makes Vzz more positive, but uneven p orbitals, which aren't counted, often outweigh it.", "The gradient at Pd is what is left of large parts that cancel. In our repeats of gradients over 0.3 × 10²¹ V/m² that passed our other checks, our DFT code's and VASP's sizes differed by over a quarter at 3 of 36 sites of Pd.", "At Y1, Y2 and Ag, a coarser mesh of k-points may change the gradient by up to a quarter, or by 0.04 × 10²¹ V/m² where it is small.", "The remaining notes are on the crystal's structure and ground state.", "DFT often gives a metal weak moments that the real one lacks, so this one's may not be real."]}, "run_times": {"this_property": ["Our DFT code, r²SCAN single point with electric field gradients (16 atoms, 8×8×8 k-mesh, spin-polarised): 83 s on 16 vCPUs (Intel Xeon).", "Our DFT code, r²SCAN single point with electric field gradients on a coarser k-mesh as a check (16 atoms, 245 k-points, spin-polarised): 4.9 min on 4 vCPUs (Intel Xeon).", "Our DFT code, r²SCAN single point (16 atoms, 245 k-points, spin-polarised): 67 s on 16 vCPUs (AMD EPYC).", "Together these used 60 vCPU-minutes."]}}